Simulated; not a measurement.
{"formula": "Sc2CoAgGa4", "space_group": "Amm2", "property": "orbital make-up of the electronic states", "method": {"name": "r²SCAN, with Löwdin's projections of the states", "program": "our DFT code", "known_error": "In our tests on 61 crystals, our DFT code and VASP agreed within 0.05 eV on a centre and 1 point on a share nine times in ten, but another choice of orbitals often changes a share by 10 to 60% of itself, and typically moves a centre by 0.1 eV, or by 0.3 for an early metal's d and 0.7 for a metal's p."}, "notes": ["Our DFT code projects the states on free atoms' orbitals, made orthogonal by Löwdin's method, and our own script averages over energy, so counts and shares are approximate.", "A shell's centre is the mean energy of the middle 80% of its filled states, over all its element's atoms, and its marks are the means around their 10% and 90% points. Its count includes its share of the bonds, so a formally empty shell has one too.", "Energies are from the Fermi level, and states are counted down to −12 eV, or −17 for Sc 3d, Ga 4s and Ga 4p. A shell may have gaps between its marks, so its centre is a mean and needn't be a level. Weight in a distant band can pull a mark far out, and the centre too.", "Densities of states are of both spins, and are converged to about 5%, except beside narrow peaks and in dips. Those at the Fermi level are averaged over about 0.1 eV, so beside a steep edge they take in its tail.", "The rest of the states lies in shells that aren't named, such as most elements' outer s, or in no orbital, as between the atoms. Most metals' empty p shells aren't projected on, so their neighbours' counts and shares take in part of that weight.", "The d shell of Sc is wide enough to take in part of the neighbours' states, so its weight in the filled states and at the Fermi level can be too high.", "The remaining notes are on the crystal's structure and ground state.", "r²SCAN puts the magnetic metals Cr, Fe and Co too low in energy beside many of their compounds, so one that has been made can seem unstable, most of all where that element is among its competing phases."], "caution": "The crystal's structure or ground state is in some doubt; see the notes after the results.", "values": {"filled_shells": {"Sc 3d": {"electrons_per_atom": 1.8, "centre_eV": -1.87, "lower_mark_eV": -6.2, "upper_mark_eV": -0.2}, "Co 3d": {"electrons_per_atom": 8.0, "centre_eV": -1.37, "lower_mark_eV": -2.6, "upper_mark_eV": -0.4}, "Ag 4d": {"electrons_per_atom": 9.6, "centre_eV": -6.08, "lower_mark_eV": -7.0, "upper_mark_eV": -4.8}, "Ga 4s": {"electrons_per_atom": 1.1, "centre_eV": -6.81, "lower_mark_eV": -9.5, "upper_mark_eV": -2.4}, "Ga 4p": {"electrons_per_atom": 2.4, "centre_eV": -3.2, "lower_mark_eV": -7.5, "upper_mark_eV": -0.7}}, "states_at_the_fermi_level_per_eV_per_atom": 0.42, "mean_states_per_eV_per_atom_in_ranges_from_the_fermi_level": {"−1.5 to 0 eV": 0.8, "−0.3 to 0 eV": 0.54, "0 to 0.3 eV": 0.35, "0 to 1.5 eV": 0.45}, "shares_at_the_fermi_level_percent": {"Sc 3d": 37, "Co 3d": 29, "Ga 4p": 25, "Ga 4s": 2, "Ag 4d": 1, "the rest": 6}, "states_at_the_fermi_level_per_eV_per_atom_of_its_element": {"Sc 3d": 0.62, "Co 3d": 0.95, "Ag 4d": 0.05, "Ga 4s": 0.02, "Ga 4p": 0.21}}, "structure": {"cell": {"a": 6.475, "b": 4.167, "c": 9.753}, "sites": [["Sc", "2a", 0, 0, 0], ["Sc", "2b", 0.5, 0, 0.1579], ["Co", "2a", 0, 0, 0.2766], ["Ag", "2b", 0.5, 0, 0.8708], ["Ga", "4c", 0.1905, 0, 0.7035], ["Ga", "4c", 0.2857, 0, 0.441]], "relaxed_in": "r²SCAN", "starting_structure": "a calculated one from the Open Quantum Materials Database"}, "ground_state": {"method": "r²SCAN", "program": "our DFT code", "energy_above_hull_meV_per_atom": 84, "magnetic_order": "antiferromagnetic", "kind_of_order_is_decided_in_this_method": false}, "notes_on_the_results": {"notes": ["Within 1.5 eV of the Fermi level the density of states, per eV and atom and averaged over about 0.1 eV, is highest (0.98) at −1.20 eV. It stays above half of that from −2.28 to −0.08 eV, which reaches beyond those 1.5 eV. Within 1.5 eV of the Fermi level it is lowest (0.29) at +0.45 eV.", "The remaining notes are on the crystal's structure and ground state.", "The magnetic order is undecided, since the lowest states are too close to rank with confidence. Only some starts reach its moments, and DFT often gives such a metal moments that the real one lacks, so this one's may not be real."]}, "run_times": {"this_property": ["Our DFT code, r²SCAN single point with density of states (16 atoms, 210 k-points, 1,170-point k-mesh for the density of states, spin-polarised): 4.1 min on 16 vCPUs (AMD EPYC)."]}}